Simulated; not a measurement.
{"formula": "Pd6GeBi", "space_group": "P4/mmm", "property": "relaxed structure and formation energy", "method": {"name": "r²SCAN", "program": "dft", "known_error": "On alloys and other crystals with few anions or none in our tests, it missed measured formation enthalpies by 0.05 eV per atom and volumes by 1.5% on average. Its competing phases and elements may have used any of our builds. Put on one zero, their energies agreed within 0.13 meV per atom in nine of ten, but about one magnetic run in fifty ended in another state."}, "notes": ["A learned potential took the relaxation's first steps, and DFT finished it. No distortion of lower symmetry was looked for, except any that an order of spins or orbitals brings, so the crystal may be unstable against one.", "The values with spin–orbit coupling rest on a further run, with no atom moved. All the others leave it out. In our tests on four compounds of Pb, formation energies lay 0.12 eV per atom below measured enthalpies on average without the coupling, and 0.03 below with it.", "The hull is built from a list of measured and predicted phases of these elements, in the same method. Most of those were relaxed by a learned potential and then loosely by DFT, which in a few left the potential's cell as it was.", "In our tests the cohesive energies of 22 transition metals missed by 0.4 eV per atom on average, and a compound carries its elements' errors in proportion.", "Without spin–orbit coupling, which lowers free atoms of Tl, Pb, Bi and Po, the cohesive energy is too high.", "The states at the Fermi level are averaged over about 0.1 eV.", "A label such as Pd1 counts that element's sites, in the structure's order.", "The formation energy is relative to fcc Pd (ferromagnetic in r²SCAN, unlike the real metal; the moments lower that metal by about 10 meV per Pd atom), diamond Ge and rhombohedral Bi."], "structure": {"cell": {"a": 4.029, "c": 7.905}, "sites": [["Pd", "1a", 0, 0, 0], ["Pd", "1b", 0, 0, 0.5], ["Pd", "4i", 0, 0.5, 0.2319], ["Ge", "1c", 0.5, 0.5, 0], ["Bi", "1d", 0.5, 0.5, 0.5]], "relaxed_in": "r²SCAN", "before_relaxation": {"source": "a calculated one from the Alexandria database", "space_group": "P4/mmm", "cell": {"a": 4.064, "c": 7.971}, "sites": [["Pd", "1a", 0, 0, 0], ["Pd", "1b", 0, 0, 0.5], ["Pd", "4i", 0, 0.5, 0.2319], ["Ge", "1c", 0.5, 0.5, 0], ["Bi", "1d", 0.5, 0.5, 0.5]]}}, "values": {"formation_energy_eV_per_atom": -0.279, "energy_above_hull_meV_per_atom": 61, "cohesive_energy_eV_per_atom": 4.12, "band_gap_eV": 0.0, "states_at_fermi_level_per_eV_per_atom": 0.38, "unenhanced_sommerfeld_coefficient_mJ_per_K2_per_mol_of_atoms": 0.9, "density_g_per_cm3": 11.91, "volume_Å3_per_atom": 16.04, "magnetic_order": "none", "formation_energy_with_spin_orbit_eV_per_atom": -0.251, "band_gap_with_spin_orbit_eV": 0.0, "states_at_fermi_level_with_spin_orbit_per_eV_per_atom": 0.43, "dimensions_of_bonding": 3, "is_polar": false, "nearest_neighbours_Å": {"Pd–Ge": 2.72, "Pd–Pd": 2.72, "Pd–Bi": 2.85}, "neighbours": {"Pd1": "8 Pd at 2.72 Å and 4 Ge at 2.85 Å [cuboctahedron]", "Pd2": "4 Bi at 2.85 Å and 8 Pd at 2.92 Å [cuboctahedron]", "Pd3": "8 Pd (2 at 2.72, 4 at 2.85 and 2 at 2.92 Å), 2 Ge at 2.72 Å and 2 Bi at 2.92 Å [cuboctahedron]", "Ge": "12 Pd (8 at 2.72 and 4 at 2.85 Å) [cuboctahedron]", "Bi": "12 Pd (4 at 2.85 and 8 at 2.92 Å) [cuboctahedron]"}, "shortest_distances_of_other_pairs_Å": {"Ge–Bi": 3.95}, "lowest_mixture_of_other_formulas": [{"formula": "Pd3Bi", "space_group": "Pmma", "share_of_atoms": 0.5, "formation_energy_eV_per_atom": -0.239, "structure_is_from": "the Materials Project"}, {"formula": "Pd3Ge", "space_group": "Pnma", "share_of_atoms": 0.5, "formation_energy_eV_per_atom": -0.439, "structure_is_by_analogy": true}], "energy_above_that_mixture_meV_per_atom": 61}, "notes_on_the_results": {"notes": ["Another structure of this formula, one from the Materials Project in space group R-3m, lies 26 meV per atom above the crystal.", "No lower state came from starting with parallel spins."]}, "run_times": {"relaxation_and_ground_state": ["The learned potential PET-MAD, first guess at the structure, which DFT may not use (8 atoms): 11 s on 4 vCPUs (AMD EPYC).", "r²SCAN single point, 5 runs (8 atoms): from 8 s (294 k-points, light settings) to 16 s (648 k-points) on 4 vCPUs (AMD EPYC), summing to 60 s.", "r²SCAN relaxation (8 atoms, 294 k-points, 4 steps): 14 s on 4 vCPUs (AMD EPYC).", "r²SCAN single point with band energies (8 atoms, 384 k-points, bands at 160 k-points): 19 s on 4 vCPUs (AMD EPYC).", "r²SCAN single point with density of states (8 atoms, 144 k-points, 1,152-point k-mesh for the density of states): 18 s on 4 vCPUs (AMD EPYC).", "r²SCAN+SOC single point with density of states (8 atoms, 144 k-points, 1,152-point k-mesh for the density of states): 20 s on 16 vCPUs (AMD EPYC).", "Together these used 13 vCPU-minutes."]}}